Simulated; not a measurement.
{"title": "Selective deposition: binding and first reactions of HfCp(NMe₂)₃ [(cyclopentadienyl)tris(dimethylamido)hafnium] on Si(100)-(2×1), with one Cl on each dimer atom", "notation": "A star marks what is bound to the surface. Cp is cyclopentadienyl and NMe₂ is dimethylamido.", "series": [{"series": "Selective deposition: HfCp(NMe₂)₃ [(cyclopentadienyl)tris(dimethylamido)hafnium] on each surface", "what_changes": "the surface"}, {"series": "Selective deposition: each precursor on Si(100)-(2×1), with one Cl on each dimer atom", "what_changes": "the precursor"}], "method": {"slab": "The slab was cut from the bulk crystal, with 7 atomic layers and an H-capped back. The lowest 2 layers and their H are held. For this record DFT relaxed all but the 32 held atoms of the slab's 80 (Si₅₆H₁₆Cl₈), in a periodic cell of 10.87 by 10.87 Å at 90° (1.18 nm²) that is 32.5 Å high.", "dft": "Plane-wave PAW DFT, with a cutoff of 510 eV (around which the plane waves fade out), a 2×2 mesh of k-points shifted from Γ by 0.5 and 0.5 of a step, Gaussian smearing of 0.01 eV and a dipole correction. Each gas is one molecule in a box, at the same cutoff. Structures were converged on r²SCAN+rVV10's own forces, to 0.03 eV/Å unless a doubt says otherwise, by our optimiser, in which a learned potential only chooses the next point. Each energy is then a single point with a search for lower electronic states, magnetic ones included. The values in HSE06-D3(BJ), optB88-vdW and rev-vdW-DF2 are such single points on r²SCAN+rVV10's structures, and not those methods' own minima or saddles. ωB97M-V was run only where r²SCAN+rVV10 gives the slab a gap of over 1.2 eV in all the states concerned.", "search_for_poses": "Poses of the whole molecule were proposed by the learned potential PET-MAD-S 1.6.0 and another learned potential, from 240 starts and by brief heating. DFT relaxed 7 of the lowest. The bound state is the lowest that stayed whole, of those and of the reactions' own starts, and a lower one may exist.", "search_for_reactions": "The sorts of reaction were chosen by rule, from the molecule's groups and the face's sites. Each was searched with the potential PET-MAD (PET-MAD-S 1.6, learned from r²SCAN without spin), with D3(BJ) added, from many docked starts at a few sites of each kind and from the lowest poses, by climbing from half-made bonds and by driving them. A second search with a learned potential proposed further paths. DFT followed the likeliest paths of the likeliest sorts, going by their tops and by how firmly their products are held. A product is its own path's, and a lower one may lie at another site. A saddle has a negative curvature in DFT, and was followed down on both sides. No barrier was searched for between the gas, the bound state and a path's own start, unless its outcome or doubts say so. A lower path, or another reaction altogether, may exist.", "warnings": "The optimiser's points go through the program's interface for dynamics, which can warn of a trajectory's energy whenever the search jumps to an unrelated structure. A real change of electronic state at a given structure shows against its single point, and is then listed as a doubt.", "states": "All of these are r²SCAN+rVV10's, unless a key names another method. An atom's number is its place in the cell, and a bonded neighbour is any atom within about 1.3 times the sum of the covalent radii, which at a saddle can be a mere contact. Energies count from the surface before the step, with any arriving gas far away. An imaginary wavenumber is from DFT's curvature along a direction that the optimiser's model gave, so its size is a lower limit. Bader's charges are left out where their basins were doubtful, and on a slab with covalent bonds between like atoms, where their signs can mislead. Löwdin's are on another scale, and are too positive by the electrons that their orbitals miss, as their mean shows. A slab's gap and edges are those of the whole thin slab at its k-points, surface states and underside included, so they aren't the material's own. Those points omit Γ, so they can overstate even the slab's gap, and serve only to compare states. Where a molecule has no bound empty level, its LUMO is a state of its box. The dipole is the whole cell's, and is positive where its positive end is on top. Lists of vibrations hold the other atoms still, and so can give a smaller imaginary one. Positions are those of the molecule and the atoms that hold it, with the vacuum along +z."}, "known_errors": ["This method's transition states missed our check against measurements: r²SCAN+rVV10 put 18 of 19, mostly of small molecules on silicon and metals, lower against the gas than experiments do, and was off by 0.38 eV on average (76% of their mean size, or 3.7 decades in a rate at 250 °C), and rev-vdW-DF2 by 0.30 eV (59%). A second check judged r²SCAN+rVV10's mean errors by pass marks that we fixed beforehand. Its measurements are mostly of small molecules, and its desorptions mostly of weakly bound ones, near 200 K. The 55 free-energy barriers to desorption from metals were 22% off, mostly too high, which passes, but is no better than guessing one value for all (rev-vdW-DF2 was 30% off, mostly too low, and misses). Without Au and Ag r²SCAN+rVV10's error is 32%, which would miss. The 31 on bare oxides and graphite were 18% off, which passes (rev-vdW-DF2 was 29% off, and misses). The 20 prefactors of desorption were 1.5 decades off, mostly too high, which only just passes, but is no better than guessing one value for all. The 16 free-energy barriers to a first reaction on metals were 26% off, mostly too low, which misses (rev-vdW-DF2 was 26% off, mostly too low, and misses). The 14 free-energy barriers to a layer's decomposition on metals were 51% off, mostly too high, which misses, and is no better than guessing one value for all (rev-vdW-DF2 was 50% off, and misses). The worst was four times too high, in a perfect layer that left its fragments no free site, and 3 more layers gave no value. The 10 chances that a precursor reacts at a collision were 4.2 decades off, too high in 8, which misses, and is no better than guessing one value for all (rev-vdW-DF2 was 4.0 decades off, too high in 8, and misses). About half of those references are our estimates from the dose that saturates a face, whereas the calculation is for its best site. The 12 chances that H₂ or CH₄ reacts at a collision with a metal were 1.6 decades off, too high in 12, which passes (rev-vdW-DF2 was 1.0 decades off, too high in 10, and passes). The 43 full layers' densities were 27% off, which misses. On metals the outcome was right for 42 of 43 molecules that react on heating, and 18 of 27 that leave whole, which misses. Another 5 of its slowest cases hadn't ended. No rate was checked for a precursor of Mo, Ru or Hf, on a native oxide, or for any precursor on a layer.", "In r²SCAN+rVV10, 39 bound states moved by 0.02 eV on average (1% of the binding), and by 0.2 eV at most. The tops of 34 fastest reactions moved by 0.11 eV (11% of the barrier): four were lower by 0.1 to 0.5 eV, and three were higher, the worst by 0.8 and 1.2 eV. Once a slower reaction's top fell by 0.5 eV, which made it the fastest. Both searches share their potentials and their rules for sites, so they can miss the same path.", "Outside the rates, energies are electronic ones, extrapolated to no smearing, with no zero-point, thermal or entropy terms and no spin–orbit coupling. They hold for this slab and coverage, and the slab's size wasn't varied for this case.", "The face is one ideal slab, without steps, defects or impurities other than any that its description names, and it carries one such molecule in each cell.", "These are calculated steps on ideal slabs, and no forecast of whether or where a film grows, even where the methods agree. A rule that we built on such steps called 22 of 50 published cases of selective deposition rightly (44%), where always saying “no selectivity” gets 25."], "doubts": ["Some of these results are doubtful; see the notes after them."], "binding": {"value": {"quantity": "adsorption energy, which is negative where it binds. With its sign turned it's the barrier to desorption, if none lies in the way of adsorption", "eV": {"r²SCAN+rVV10": -0.62, "HSE06-D3(BJ)": -0.67, "optB88-vdW": -0.82, "rev-vdW-DF2": -0.55}, "agreement": "The slab's 4 methods with dispersion agree on the sign, and span 0.27 eV, or 44% of r²SCAN+rVV10's value."}, "relaxed_poses_above_the_lowest_in_r²SCAN+rVV10_eV": "0.00, 0.00, 0.01, 0.01, 0.01, 0.01, 0.05. These are the relaxations' own energies, before any search for a lower magnetic state.", "held_by": "no bond or hydrogen bond, going by distances", "shortest_distances_Å": {"its H to the face's Cl": 2.81}, "states": {"the surface alone": {"bonded_neighbours_Å": {"Cl73": "Si49 2.06", "Cl75": "Si51 2.06"}, "loewdin_charges_e": {"Cl73": -0.2, "Cl75": -0.2, "mean of all atoms": 0.04}, "gap_eV": {"r²SCAN+rVV10": 1.5, "HSE06-D3(BJ)": 1.95}, "band_edges_from_the_vacuum_eV": {"r²SCAN+rVV10": {"highest_filled": -6.22, "lowest_empty": -4.71}, "HSE06-D3(BJ)": {"highest_filled": -6.55, "lowest_empty": -4.6}}, "dipole_e_Å": -0.66}, "the free molecule": {"bonded_neighbours_Å": {"Hf81": "N111 2.04, N93 2.04, N102 2.05, C85 2.51, C84 2.53, C86 2.54, C82 2.56, C83 2.56", "H90": "C85 1.08", "H107": "C103 1.10"}, "loewdin_charges_e": {"Hf81": 1.3, "H90": 0.21, "H107": 0.17, "mean of all atoms": 0.04}, "homo_lumo_gap_eV": {"r²SCAN+rVV10": 3.83, "HSE06-D3(BJ)": 4.6}}, "the bound molecule": {"bonded_neighbours_Å": {"Cl73": "Si49 2.06", "Cl75": "Si51 2.06", "Hf81": "N102 2.04, N111 2.05, N93 2.05, C83 2.51, C82 2.52, C84 2.54, C86 2.55, C85 2.55", "H90": "C85 1.08", "H107": "C103 1.10"}, "loewdin_charges_e": {"Cl73": -0.2, "Cl75": -0.19, "Hf81": 1.29, "H90": 0.2, "H107": 0.17, "mean of all atoms": 0.04}, "gap_eV": {"r²SCAN+rVV10": 0.03, "HSE06-D3(BJ)": 0.51}, "dipole_e_Å": -0.53}}, "vibrations": {"method": "r²SCAN+rVV10, harmonic, with imaginary wavenumbers written as negative", "moving_atoms": "C11H23HfN3", "zero_point_energy_less_the_reactants_eV": 0.03, "wavenumbers_per_cm": [3235, 3225, 3221, 3209, 3204, 3120, 3095, 3083, 3071, 3057, 3044, 2982, 2979, 2970, 2965, 2956, 2944, 2931, 2929, 2925, 2923, 2920, 2912, 1507, 1507, 1505, 1489, 1489, 1487, 1479, 1477, 1474, 1467, 1465, 1463, 1461, 1458, 1453, 1449, 1449, 1428, 1424, 1424, 1391, 1383, 1283, 1273, 1269, 1265, 1174, 1163, 1157, 1152, 1148, 1146, 1144, 1099, 1098, 1095, 1083, 1082, 1077, 1076, 1072, 1037, 1030, 984, 965, 957, 902, 899, 862, 861, 805, 798, 791, 633, 629, 530, 526, 514, 339, 331, 318, 313, 303, 288, 283, 264, 258, 253, 245, 237, 220, 216, 206, 195, 179, 173, 133, 126, 119, 109, 99, 87, 74, 66, 50, 41, 36, 29, 24, 19, 14]}, "positions_Å": "Si49 3.21 4.94 14.91; Si51 2.22 11.37 14.93; Cl73 2.68 5.42 16.85; Cl75 2.74 10.83 16.85; Hf81 4.07 8.84 20.97; C82 1.95 8.02 22.06; C83 1.65 9.27 21.48; C84 1.72 9.13 20.07; C85 2.08 7.79 19.79; C86 2.22 7.10 21.02; H87 1.99 7.81 23.12; H88 1.41 10.18 22.02; H89 1.54 9.91 19.34; H90 2.24 7.38 18.80; H91 2.49 6.07 21.14; C92 5.35 10.37 23.42; N93 4.91 9.13 22.82; C94 5.00 8.03 23.75; H95 4.75 10.64 24.30; H96 6.39 10.29 23.76; H97 5.30 11.19 22.70; H98 4.69 7.09 23.28; H99 6.03 7.89 24.11; H100 4.37 8.18 24.64; C101 5.73 10.79 19.21; N102 4.57 10.61 20.07; C103 3.85 11.85 20.21; H104 6.31 9.87 19.13; H105 5.43 11.09 18.20; H106 6.40 11.58 19.60; H107 3.50 12.24 19.24; H108 2.97 11.73 20.86; H109 4.48 12.63 20.66; C110 5.07 6.06 19.64; N111 5.28 7.37 20.22; C112 6.70 7.58 20.47; H113 5.40 5.26 20.32; H114 4.03 5.90 19.39; H115 5.66 5.94 18.71; H116 6.88 8.53 20.98; H117 7.27 7.59 19.53; H118 7.12 6.78 21.10"}, "reactions": [{"sort": "a swap of its NMe₂ for the face's Cl", "equation": "Cl* + HfCp(NMe₂)₃ → NMe₂* + Hf(C₅H₅)Cl(NMe₂)₂", "outcome": "DFT's search first gave a path at whose start the molecule had already made a five-fold adduct with the face. DFT drove that back, to a minimum at about -0.61 eV in r²SCAN+rVV10, and the saddle on that way is the one given. The rest of the path has a saddle 0.35 eV lower in r²SCAN+rVV10, and any doubts or notes on a saddle are that part's. The other proposed paths weren't followed again.", "doubts": ["Some of these results are doubtful; see the notes after them."], "values": [{"quantity": "barrier, from the bound molecule to the highest saddle", "eV": {"r²SCAN+rVV10": 1.29, "HSE06-D3(BJ)": 1.33, "optB88-vdW": 1.21, "rev-vdW-DF2": 1.24}, "agreement": "The slab's 4 methods with dispersion span 0.12 eV, or 9% of r²SCAN+rVV10's value."}, {"quantity": "energy of the highest saddle, from the reactants apart", "eV": {"r²SCAN+rVV10": 0.67, "HSE06-D3(BJ)": 0.67, "optB88-vdW": 0.39, "rev-vdW-DF2": 0.68}, "agreement": "The slab's 4 methods with dispersion agree on the sign, and span 0.29 eV, or 43% of r²SCAN+rVV10's value."}, {"quantity": "reaction energy with all the products on the surface, from the reactants apart", "eV": {"r²SCAN+rVV10": -1.37, "HSE06-D3(BJ)": -1.42, "optB88-vdW": -1.47, "rev-vdW-DF2": -1.23}, "agreement": "The slab's 4 methods with dispersion agree on the sign, and span 0.24 eV, or 18% of r²SCAN+rVV10's value."}, {"quantity": "reaction energy with the by-product in the gas, from the reactants apart", "eV": {"r²SCAN+rVV10": -0.9, "HSE06-D3(BJ)": -0.88, "optB88-vdW": -0.85, "rev-vdW-DF2": -0.82}, "agreement": "The slab's 4 methods with dispersion agree on the sign, and span 0.08 eV, or 9% of r²SCAN+rVV10's value."}, {"quantity": "desorption energy of the by-product, which includes the surface's relaxation afterwards, with no barrier searched for", "eV": {"r²SCAN+rVV10": 0.48, "HSE06-D3(BJ)": 0.54, "optB88-vdW": 0.62, "rev-vdW-DF2": 0.41}, "agreement": "The slab's 4 methods with dispersion agree on the sign, and span 0.21 eV, or 44% of r²SCAN+rVV10's value."}], "states": [{"state": "the saddle", "lengths_Å": {"Si52–N102": 2.84}, "imaginary_wavenumber_per_cm": 75, "bonded_neighbours_Å": {"Si52": "Cl76 2.13, Si44 2.38, Si43 2.38, Si49 2.59", "N102": "C103 1.46, C101 1.46, Hf81 2.18"}, "loewdin_charges_e": {"Si52": 0.36, "N102": -0.43, "mean of all atoms": 0.04}, "gap_eV": {"r²SCAN+rVV10": 1.33, "HSE06-D3(BJ)": 1.92}, "dipole_e_Å": 0.1}, {"state": "the path's end", "is": "a minimum", "energy_eV": -1.37, "lengths_Å": {"Hf81–Cl76": 2.4, "N102–Si52": 1.7, "Cl76–Si52": 5.94, "Hf81–N102": 5.06}, "bonded_neighbours_Å": {"Si52": "N102 1.70, Si43 2.37, Si44 2.39, Si49 2.42", "Cl76": "Hf81 2.40", "Hf81": "N93 2.01, N111 2.02, Cl76 2.40, C86 2.48, C85 2.48, C82 2.50, C84 2.54, C83 2.55, C92 2.84", "N102": "C103 1.45, C101 1.46, Si52 1.70"}, "loewdin_charges_e": {"Si52": 0.51, "Cl76": -0.4, "Hf81": 1.24, "N102": -0.43, "mean of all atoms": 0.04}, "gap_eV": {"r²SCAN+rVV10": 1.19, "HSE06-D3(BJ)": 1.82}, "dipole_e_Å": 0.0}, {"state": "the surface after the step", "is": "a minimum", "lengths_Å": {"N102–Si52": 1.71}, "bonded_neighbours_Å": {"Si52": "N102 1.71, Si43 2.38, Si44 2.40, Si49 2.42", "N102": "C103 1.45, C101 1.46, Si52 1.71"}, "loewdin_charges_e": {"Si52": 0.51, "N102": -0.43, "mean of all atoms": 0.04}, "gap_eV": {"r²SCAN+rVV10": 1.33, "HSE06-D3(BJ)": 1.85}, "band_edges_from_the_vacuum_eV": {"r²SCAN+rVV10": {"highest_filled": -5.64, "lowest_empty": -4.3}, "HSE06-D3(BJ)": {"highest_filled": -6.04, "lowest_empty": -4.19}}, "dipole_e_Å": -0.39}], "vibrations_at_its_top": {"method": "r²SCAN+rVV10, harmonic, with imaginary wavenumbers written as negative", "moving_atoms": "C11H23ClHfN3Si", "zero_point_energy_less_the_reactants_eV": 0.06, "wavenumbers_per_cm": [3254, 3240, 3234, 3213, 3206, 3112, 3094, 3090, 3085, 3076, 3059, 2992, 2989, 2985, 2974, 2970, 2970, 2942, 2936, 2928, 2914, 2905, 2879, 1511, 1508, 1492, 1489, 1487, 1483, 1480, 1472, 1469, 1466, 1464, 1461, 1458, 1456, 1455, 1450, 1443, 1430, 1427, 1417, 1393, 1387, 1283, 1276, 1272, 1219, 1159, 1156, 1154, 1151, 1148, 1147, 1118, 1098, 1094, 1086, 1084, 1083, 1078, 1074, 1056, 1040, 1033, 966, 956, 915, 910, 904, 863, 862, 820, 814, 804, 631, 626, 535, 534, 490, 461, 405, 371, 365, 356, 338, 320, 315, 308, 295, 283, 276, 268, 263, 251, 243, 231, 224, 216, 198, 187, 169, 164, 151, 141, 131, 124, 118, 97, 94, 89, 82, 68, 67, 50, 33, 24, 13, -59]}, "positions_Å": {"the saddle": "Si43 4.01 1.47 13.78; Si44 6.66 4.15 13.74; Si49 3.19 4.98 14.96; Si52 5.02 3.15 15.14; Cl76 6.43 1.90 16.13; Hf81 5.34 2.81 19.78; C82 4.72 0.84 21.26; C83 4.08 0.62 20.01; C84 5.09 0.43 19.03; C85 6.35 0.52 19.68; C86 6.12 0.77 21.05; H87 4.24 1.04 22.20; H88 3.02 0.60 19.84; H89 4.94 0.24 17.98; H90 7.31 0.44 19.21; H91 6.88 0.92 21.80; C92 4.38 5.23 21.20; N93 4.09 3.82 21.01; C94 2.88 3.46 21.72; H95 3.55 5.86 20.85; H96 4.55 5.46 22.26; H97 5.27 5.53 20.65; H98 2.58 2.44 21.52; H99 2.99 3.58 22.81; H100 2.04 4.11 21.41; C101 4.84 5.02 17.87; N102 4.55 3.59 17.90; C103 3.12 3.31 17.88; H104 5.85 5.22 18.23; H105 4.80 5.45 16.86; H106 4.13 5.61 18.47; H107 2.68 3.41 16.88; H108 2.93 2.27 18.18; H109 2.55 3.98 18.54; C110 8.29 3.19 19.32; N111 7.17 3.64 20.13; C112 7.63 4.22 21.37; H113 8.89 2.43 19.83; H114 7.95 2.78 18.36; H115 8.96 4.03 19.08; H116 6.80 4.46 22.03; H117 8.20 5.14 21.19; H118 8.31 3.53 21.91", "the surface after the step": "Si43 4.02 1.45 13.78; Si44 6.69 4.12 13.77; Si49 3.17 4.98 14.91; Si52 4.87 3.26 15.08; C101 5.20 3.88 17.77; N102 5.09 2.87 16.72; C103 5.57 1.58 17.18; H104 6.20 3.86 18.21; H105 5.03 4.88 17.37; H106 4.46 3.69 18.55; H107 4.97 1.22 18.02; H108 5.51 0.83 16.38; H109 6.61 1.65 17.50"}, "notes_on_the_results": {"doubts": ["Its top is that of an earlier step, on the one way that DFT traced back from its path's start, and another way might be lower."]}}], "other_sorts_that_were_searched": [{"sort": "scission of its Hf–NMe₂ bond", "equation": "HfCp(NMe₂)₃ → Hf(C₅H₅)(NMe₂)₂* + NMe₂*", "outcome": "The potential ranked it behind those above, so DFT didn't follow it."}], "rates": {"about": "Rates are by transition-state theory, from each named method's energies on r²SCAN+rVV10's structures, with a value for each temperature. The spread is the range of the methods' logarithms. rev-vdW-DF2 and optB88-vdW are close kin, so their agreement shows little. Gases are ideal, with their translation, rigid rotation, symmetry number and spin. Calculated vibrations are r²SCAN+rVV10's harmonic ones, of the whole molecule and of the surface's light atoms that it engages. A small imaginary one counts as real, and any under 50 cm⁻¹ is raised to that. Every site is taken to cover 0.2 nm², to match the calculated one, to ignore its neighbours and to trap each molecule that strikes it while it's empty. Desorption follows from that by detailed balance. “At once” marks a constant over kT/h, about 10¹³ s⁻¹, where this theory fails and no spread is given. A reaction's rate is how fast an unreacted site is converted for good, if that were its only reaction. A product can fall back until its by-product leaves, or until a further step uses it up, which is assumed to take a second. Only the time that a site spends unreacted is counted, so a rate can exceed that step's. The rate includes the wait for a molecule, so it can't exceed the collisions, and methods that all reach that limit may still differ on the barrier. Tunnelling, other conformers and a weakly bound molecule's free gliding are left out, so the spread isn't the whole error. These are single steps on an ideal face, and not rates of growth.", "celsius": [150, 250, 350, 450], "gas_pressure_Pa": 10, "log10_collisions_with_a_site_per_second": [4.1, 4.1, 4.0, 4.0], "the_whole_molecule": {"vibrations": "calculated", "entropy_of_adsorption_J_per_mol_K_at_250_C_and_1_bar": -209, "desorption": {"log10_rate_constant_per_second": {"r²SCAN+rVV10": [12.7, "at once", "at once", "at once"], "rev-vdW-DF2": ["at once", "at once", "at once", "at once"], "optB88-vdW": [10.3, 11.9, 13.0, "at once"], "HSE06-D3(BJ)": [12.2, "at once", "at once", "at once"]}}, "log10_share_of_sites_taken_if_it_did_not_react": {"r²SCAN+rVV10": [-8.6, -9.8, -10.6, -11.2], "rev-vdW-DF2": [-9.4, -10.4, -11.1, -11.6], "optB88-vdW": [-6.2, -7.9, -9.0, -9.8], "HSE06-D3(BJ)": [-8.0, -9.4, -10.2, -10.9], "spread": [3.2, 2.5, 2.1, 1.8]}}, "reactions": [{"equation": "Cl* + HfCp(NMe₂)₃ → NMe₂* + Hf(C₅H₅)Cl(NMe₂)₂", "vibrations": "calculated", "over_its_transition_state_from_the_bound_molecule": {"log10_prefactor_per_second_at_250_C": 10.8, "arrhenius_activation_energy_eV_at_250_C": {"r²SCAN+rVV10": 1.31, "rev-vdW-DF2": 1.26, "optB88-vdW": 1.23, "HSE06-D3(BJ)": 1.36}, "log10_rate_constant_per_second": {"r²SCAN+rVV10": [-4.9, -1.8, 0.2, 1.5], "rev-vdW-DF2": [-4.2, -1.3, 0.6, 1.9], "optB88-vdW": [-3.9, -1.0, 0.8, 2.0], "HSE06-D3(BJ)": [-5.3, -2.2, -0.2, 1.2], "spread": [1.4, 1.2, 1.0, 0.8]}}, "log10_reverse_rate_constant_per_second": {"r²SCAN+rVV10": [-12.7, -8.1, -5.0, -2.9], "rev-vdW-DF2": [-11.1, -6.8, -3.9, -2.0], "optB88-vdW": [-10.5, -6.3, -3.5, -1.6], "HSE06-D3(BJ)": [-13.3, -8.5, -5.4, -3.2], "spread": [2.8, 2.2, 1.9, 1.6]}, "desorption_of_its_by_product": {"log10_rate_constant_per_second": {"r²SCAN+rVV10": ["at once", "at once", "at once", "at once"], "rev-vdW-DF2": ["at once", "at once", "at once", "at once"], "optB88-vdW": [12.0, "at once", "at once", "at once"], "HSE06-D3(BJ)": ["at once", "at once", "at once", "at once"]}}, "log10_chance_that_a_colliding_molecule_reacts_before_it_leaves": {"r²SCAN+rVV10": [-17.5, -15.7, -14.5, -13.7], "rev-vdW-DF2": [-17.7, -15.8, -14.6, -13.8], "optB88-vdW": [-14.2, -13.0, -12.2, -11.7], "HSE06-D3(BJ)": [-17.5, -15.7, -14.4, -13.7], "spread": [3.5, 2.8, 2.4, 2.1]}, "log10_rate_per_site_per_second": {"r²SCAN+rVV10": [-13.4, -11.6, -10.4, -9.7], "rev-vdW-DF2": [-13.6, -11.7, -10.5, -9.8], "optB88-vdW": [-10.1, -8.9, -8.2, -7.7], "HSE06-D3(BJ)": [-13.4, -11.6, -10.4, -9.7], "spread": [3.5, 2.8, 2.3, 2.1]}}]}, "notes_on_the_results": {"doubts": ["In r²SCAN+rVV10 the bound molecule closes the slab's gap, so part of an electron has probably moved between them, and the binding may depend more than usual on the cell and the functional."]}, "run_times": ["placing of the adsorbate's starts, by geometry alone: 6 s on 4 vCPUs (Intel Xeon).", "relaxations with a learned potential, and not DFT, 2 runs (118 atoms): 2 to 51 s each on one shared H100.", "anneals by molecular dynamics, and relaxations with a learned potential, and not DFT, 2 runs (88 to 118 atoms): 37 to 58 s each on one shared H100.", "search for poses with the learned potential PET-MAD-S 1.6.0 and D3 (118 atoms): 1,910 s on 16 vCPUs (AMD EPYC).", "r²SCAN+rVV10 relaxation, with the learned potential PET-MAD choosing the steps, 12 runs (80 to 118 atoms): 39 to 336 s each on 16 vCPUs (AMD EPYC, Intel Xeon).", "r²SCAN+rVV10 single point, with a search for lower electronic states, 10 runs (80 to 118 atoms): 63 to 526 s each on 16 vCPUs (AMD EPYC, Intel Xeon).", "r²SCAN+rVV10 relaxation of a molecule in the DFT code, with the learned potential PET-MAD choosing the steps, 2 runs (30 to 38 atoms): 59 to 99 s each on 16 vCPUs (AMD EPYC, Intel Xeon).", "r²SCAN+rVV10 single point of a molecule in the DFT code, with a search for lower electronic states, 2 runs (30 to 38 atoms): 65 to 142 s each on 16 vCPUs (AMD EPYC, Intel Xeon).", "search for the step's paths with the learned potential PET-MAD and D3(BJ), 2 runs (118 atoms): 3,992 to 9,821 s each on 16 vCPUs (AMD EPYC, Intel Xeon).", "first guesses at the step's saddles with the learned potential PET-MAD and D3(BJ), 2 runs (118 atoms): 471 to 636 s each on 16 vCPUs (AMD EPYC, Intel Xeon).", "searches for saddles and their ends with a learned potential, and not DFT, 5 runs (118 atoms): 13 to 693 s each on one shared H100.", "turning groups about their bonds, with no energies: 4 s on 4 vCPUs (Intel Xeon).", "checks of the proposed structures with the learned potential PET-MAD and D3(BJ) (118 atoms): 414 s on 8 vCPUs (Intel Xeon).", "r²SCAN+rVV10 search for saddles and their ends in the DFT code, with the learned potential PET-MAD choosing the steps (118 atoms): 5,216 s on 32 vCPUs (Intel Xeon).", "rev-vdW-DF2 single point of a molecule in the DFT code, with a search for lower electronic states, 2 runs (30 to 38 atoms): 35 to 87 s each on 16 vCPUs (AMD EPYC, Intel Xeon).", "optB88-vdW single point of a molecule in the DFT code, with a search for lower electronic states, 2 runs (30 to 38 atoms): 25 to 85 s each on 16 vCPUs (AMD EPYC, Intel Xeon).", "HSE06-D3(BJ) single point of a molecule in the DFT code, with a search for lower electronic states (38 atoms): 13 s on one H200.", "HSE06-D3(BJ) single point of a molecule in the DFT code, with a search for lower electronic states (30 atoms): 140 s on 16 vCPUs (Intel Xeon).", "rev-vdW-DF2 single point, with a search for lower electronic states, 3 runs (80 to 118 atoms): 68 to 501 s each on 16 vCPUs (AMD EPYC, Intel Xeon).", "optB88-vdW single point, with a search for lower electronic states, 3 runs (80 to 118 atoms): 48 to 167 s each on 16 vCPUs (AMD EPYC, Intel Xeon).", "HSE06-D3(BJ) single point, with a search for lower electronic states, 3 runs (80 to 118 atoms): 239 to 1,080 s each on 16 vCPUs (AMD EPYC, Intel Xeon).", "rev-vdW-DF2 single points on 4 structures in the DFT code, with a search for lower electronic states (118 atoms): 356 s on 16 vCPUs (Intel Xeon).", "optB88-vdW single points on 4 structures in the DFT code, with a search for lower electronic states (118 atoms): 505 s on 16 vCPUs (Intel Xeon).", "HSE06-D3(BJ) single points on 4 structures in the DFT code, with a search for lower electronic states (118 atoms): 3,643 s on 16 vCPUs (Intel Xeon).", "r²SCAN+rVV10 force constants by finite differences in the DFT code, 16 runs (30 to 118 atoms): 110 to 5,427 s each on 16 vCPUs (AMD EPYC, Intel Xeon).", "r²SCAN+rVV10 search for saddles and their ends in the DFT code, with the learned potential PET-MAD choosing the steps (118 atoms): 2,521 s on 16 vCPUs (Intel Xeon).", "ωB97M-V single point, with a search for lower electronic states (118 atoms): 3,210 s on 16 vCPUs (Intel Xeon)."]}